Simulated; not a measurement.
{"formula": "Sr3Mg4Si4", "space_group": "Immm", "property": "Bader charges", "method": {"name": "r²SCAN, with Bader's analysis of the density", "program": "our DFT code", "known_error": "In our tests on over 100 crystals, our DFT code's and VASP's mean charges of an element differed by 0.01 e in the median, and by about 0.3 e at most, in perchlorates, where our DFT code's match a calculation with all the electrons."}, "notes": ["Sites are numbered by element in the order of the structure's list, and are given only where an element's atoms differ by 0.05 e or more.", "A Bader charge is not an oxidation state: in a salt it's usually smaller, and in an alloy it also counts how the atoms share the space.", "Our own script averages the atoms' charges, and gives any maximum of the density on a bond between two like atoms of a non-metal or metalloid to those atoms.", "Electrons between the atoms, as in an electride, count as an atom's unless the density has a maximum there."], "values": {"mean_charges_e": {"Sr": 1.31, "Mg": 1.47, "Si": -2.45}, "charges_of_unlike_sites_e": {"Sr1": 1.38, "Sr2": 1.27, "Si1": -1.97, "Si2": -2.93}, "mean_basin_volumes_Å3": {"Sr": 19.9, "Mg": 7.8, "Si": 42.6}}, "structure": {"cell": {"a": 4.663, "b": 7.328, "c": 15.298}, "sites": [["Sr", "2a", 0, 0, 0], ["Sr", "4j", 0.5, 0, 0.3818], ["Mg", "8l", 0, 0.298, 0.3289], ["Si", "4h", 0, 0.1701, 0.5], ["Si", "4i", 0, 0, 0.2164]], "relaxed_in": "r²SCAN", "starting_structure": "a calculated one from the Alexandria database"}, "ground_state": {"method": "r²SCAN", "program": "our DFT code", "energy_above_hull_meV_per_atom": 17, "magnetic_order": "none"}, "run_times": {"this_property": ["Our DFT code, r²SCAN single point with Bader charges (11 atoms, 432 k-points): 9 s on 16 vCPUs (AMD EPYC)."]}}